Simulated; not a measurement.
{"material": "amorphous Hf₅₈Al₄₂ oxide", "family": "optical oxide films and glasses", "design": {"base": "Hf", "second": "Al", "second_percent": 42, "third": null, "third_percent": 0, "fourth": null, "fourth_percent": 0}, "nominal_atomic_percent": {"Al": 15.05, "Hf": 20.79, "O": 64.16}, "method": "One cell of this glass, which learned potentials quenched from the melt and DFT then relaxed. One cell's values scatter about the glass's. Springs kept the hot anions from pairing. So fast a quench leaves more disorder than a real glass has, and the composition may really crystallise or unmix. VASP then calculated the cells in r²SCAN+rVV10 at one k-point, without spin. A cell counts as relaxed if no force is over 0.15 eV/Å. A learned potential proposes how the ions follow a strain or a field, and directions in which it slides are pinned. That can leave one cell's modulus a fifth too high. The moduli are Voigt's averages, an upper bound. Neighbours are counted within 1.32 times the cation's usual distance to its three nearest anions, and their means are over the cations. The mean bond length averages each kind of bond's median. The formation energy is from the elements' crystals and molecules, whose runs had their own cutoff and k-meshes, with no correction. The electrons' responses are plain r²SCAN's. The spectrum is of independent electrons on a finer mesh, with the empty bands raised by HSE06's shift. Tauc's line is fitted where α is 30,000 to 200,000 per cm, and no gap is given where it ends well below the cells' lowest transitions. The index is at 633 nm, from ε∞ in a finite field, with that spectrum's dispersion.", "check_against_measurements": {"summary": "Against measurements on dense films and bulk glasses of oxides and oxynitrides, this method's mean error, and its root-mean-square error in a change, were: density 1% low and 5% (45 cases); Young's modulus 18% low and 21% (29 cases); index 1% high and 3% (34 cases); dielectric constant κ 3% low and 37% (76 cases); Tauc gap 13% low and 23% (31 cases, and 1 with no value). Over amorphous materials of all sorts, they were 1% high and 2% for 50 bond lengths, and 1% high and 13% for 53 coordination numbers. No formation energy or thermal conductivity was compared.", "properties": {"density": {"bar": "met", "least_change_taken_as_resolved": "12%"}, "Young's modulus": {"bar": "missed, with an error in a change of 21% (23% among films), against a bar of 11% and 64% for predicting no change", "least_change_taken_as_resolved": "26%"}, "refractive index": {"bar": "missed, with an error in a change of 4.1% among films, against a bar of 3.5% and 19% for predicting no change", "least_change_taken_as_resolved": "7%"}, "dielectric constant κ": {"bar": "missed, with an error in a change of 37% (45% among films), against a bar of 15% and 90% for predicting no change", "least_change_taken_as_resolved": "57%"}, "Tauc gap": {"bar": "missed, with an error in a change of 23%, against a bar of 9% and 39% for predicting no change", "least_change_taken_as_resolved": "26%"}, "mean bond length": {"bar": "missed, with an error in a change of 2.7% among films, against a bar of 2% and 22% for predicting no change", "least_change_taken_as_resolved": "4%"}, "mean coordination number": {"bar": "missed, with an error in a change of 13% (15% among films), against a bar of 10% and 69% for predicting no change", "least_change_taken_as_resolved": "17%"}}}, "atoms_in_the_cell": {"Al": 16, "Hf": 21, "O": 66}, "density_g_per_cm3": 7.429, "youngs_modulus_gpa": 178.689, "mean_coordination": 5.757, "mean_bond_length_angstrom": 2.005, "formation_energy_ev_per_atom": -3.55, "static_dielectric_constant": 15.711, "refractive_index": 1.959, "tauc_gap_ev": 5.767, "bulk_modulus_gpa": 162.077, "shear_modulus_gpa": 67.878, "electronic_dielectric_constant": 3.745, "hse06_gap_between_levels_at_gamma_ev": 5.562, "failures": [], "structure_from_the_learned_potential": {"cubic_cell_side_angstrom": 10.543, "positions_angstrom": {"Al": [[2.017, 9.977, 5.206], [1.026, 5.175, 4.18], [9.454, 2.711, 4.556], [3.997, 6.148, 9.773], [1.674, 2.257, 5.185], [6.891, 9.372, 5.256], [8.666, 6.239, 1.005], [2.496, 6.442, 2.293], [6.96, 1.403, 2.887], [5.111, 6.559, 4.186], [8.363, 4.932, 3.53], [9.272, 0.442, 6.605], [2.715, 0.604, 2.693], [8.509, 3.194, 8.543], [6.309, 3.886, 5.264], [7.521, 7.428, 3.459]], "Hf": [[5.186, 2.3, 8.21], [2.45, 2.943, 9.811], [10.069, 0.91, 9.53], [0.199, 4.952, 7.017], [10.141, 7.762, 4.212], [4.089, 3.587, 3.026], [0.967, 5.863, 10.062], [9.859, 3.262, 1.416], [5.37, 8.346, 1.616], [4.849, 1.066, 5.289], [9.888, 8.394, 8.707], [3.818, 5.018, 6.569], [4.041, 8.148, 7.195], [2.214, 0.107, 8.036], [6.412, 4.075, 0.404], [10.302, 0.244, 2.929], [8.228, 9.348, 0.856], [2.511, 9.136, 0.263], [5.066, 0.95, 0.493], [6.753, 9.363, 8.38], [7.01, 5.915, 8.309]], "O": [[0.862, 9.693, 9.717], [9.067, 1.722, 7.81], [3.385, 2.577, 4.894], [10.26, 6.069, 5.363], [6.442, 8.923, 10.4], [5.837, 2.604, 3.817], [1.264, 6.842, 3.499], [8.854, 4.692, 7.684], [3.397, 10.43, 4.2], [6.834, 3.331, 8.899], [3.365, 6.349, 8.097], [4.73, 4.759, 4.634], [3.542, 3.511, 7.936], [9.6, 0.449, 0.965], [4.124, 7.58, 0.236], [1.165, 1.727, 8.707], [9.527, 0.969, 4.965], [8.569, 9.961, 9.41], [5.1, 4.654, 1.75], [8.184, 7.65, 8.057], [1.015, 4.28, 8.768], [2.332, 8.998, 6.573], [6.006, 5.009, 6.751], [1.507, 10.165, 1.866], [7.825, 5.521, 10.143], [4.182, 6.923, 5.646], [9.075, 6.51, 2.948], [3.785, 1.827, 2.046], [7.791, 10.067, 6.721], [4.101, 7.003, 2.751], [1.301, 1.573, 3.54], [2.771, 5.039, 10.488], [9.448, 7.715, 0.109], [8.06, 3.765, 4.868], [6.659, 10.372, 1.838], [9.166, 2.738, 10.129], [1.09, 2.727, 0.755], [3.987, 0.895, 7.185], [8.829, 1.954, 2.873], [2.355, 4.723, 2.938], [10.43, 10.03, 7.557], [0.613, 9.458, 4.364], [1.984, 4.991, 5.754], [8.244, 8.192, 4.926], [5.941, 2.457, 6.346], [4.619, 2.828, 10.202], [8.018, 4.472, 1.83], [0.416, 6.74, 8.287], [3.306, 9.099, 8.9], [10.222, 5.2, 0.818], [6.586, 0.35, 4.386], [5.888, 0.606, 9.143], [5.752, 7.595, 8.177], [5.966, 8.258, 3.818], [7.271, 7.459, 1.668], [5.475, 5.357, 9.573], [10.161, 4.115, 3.425], [6.846, 5.865, 4.005], [1.616, 0.847, 6.16], [6.52, 2.188, 1.265], [3.132, 0.862, 9.96], [0.244, 3.223, 5.724], [5.443, 9.468, 6.375], [9.206, 9.096, 2.717], [4.04, 9.896, 1.467], [1.727, 7.294, 0.856]]}}, "structure_relaxed_by_dft": {"cubic_cell_side_angstrom": 10.538, "positions_angstrom": {"Al": [[2.016, 9.967, 5.196], [1.017, 5.178, 4.183], [9.448, 2.715, 4.557], [3.997, 6.134, 9.777], [1.674, 2.25, 5.173], [6.891, 9.374, 5.264], [8.668, 6.24, 1.009], [2.492, 6.433, 2.284], [6.957, 1.401, 2.888], [5.112, 6.55, 4.183], [8.352, 4.938, 3.534], [9.272, 0.443, 6.606], [2.724, 0.597, 2.667], [8.518, 3.195, 8.54], [6.302, 3.871, 5.261], [7.524, 7.448, 3.451]], "Hf": [[5.19, 2.301, 8.206], [2.462, 2.929, 9.812], [10.07, 0.917, 9.543], [0.209, 4.96, 7.017], [10.135, 7.761, 4.205], [4.083, 3.583, 3.022], [0.964, 5.848, 10.053], [9.854, 3.266, 1.425], [5.359, 8.344, 1.631], [4.843, 1.056, 5.288], [9.886, 8.396, 8.71], [3.819, 5.003, 6.569], [4.036, 8.127, 7.196], [2.219, 0.105, 8.022], [6.414, 4.071, 0.398], [10.296, 0.245, 2.928], [8.22, 9.346, 0.854], [2.506, 9.133, 0.257], [5.089, 0.931, 0.49], [6.747, 9.356, 8.382], [7.01, 5.905, 8.301]], "O": [[0.852, 9.695, 9.713], [9.076, 1.721, 7.813], [3.385, 2.581, 4.898], [10.243, 6.078, 5.368], [6.421, 8.944, 10.4], [5.823, 2.59, 3.81], [1.253, 6.843, 3.482], [8.851, 4.69, 7.671], [3.393, 10.437, 4.191], [6.842, 3.335, 8.891], [3.366, 6.336, 8.1], [4.736, 4.749, 4.627], [3.535, 3.506, 7.939], [9.582, 0.452, 0.973], [4.124, 7.567, 0.245], [1.171, 1.72, 8.708], [9.532, 0.976, 4.968], [8.568, 9.959, 9.41], [5.096, 4.651, 1.743], [8.18, 7.647, 8.066], [1.005, 4.268, 8.767], [2.341, 8.995, 6.563], [5.997, 4.994, 6.747], [1.505, 10.161, 1.85], [7.829, 5.529, 10.136], [4.192, 6.907, 5.647], [9.069, 6.512, 2.937], [3.784, 1.832, 2.025], [7.787, 10.072, 6.726], [4.092, 6.999, 2.759], [1.302, 1.569, 3.528], [2.77, 5.024, 10.488], [9.442, 7.716, 0.116], [8.046, 3.762, 4.861], [6.649, 10.371, 1.844], [9.165, 2.751, 10.13], [1.09, 2.723, 0.756], [3.985, 0.901, 7.185], [8.825, 1.957, 2.878], [2.348, 4.722, 2.943], [10.427, 10.006, 7.535], [0.615, 9.455, 4.35], [1.983, 5.013, 5.755], [8.233, 8.192, 4.935], [5.939, 2.45, 6.339], [4.631, 2.812, 10.193], [8.008, 4.474, 1.83], [0.415, 6.738, 8.288], [3.299, 9.087, 8.893], [10.218, 5.199, 0.826], [6.585, 0.348, 4.383], [5.897, 0.613, 9.13], [5.748, 7.587, 8.181], [5.96, 8.259, 3.814], [7.27, 7.469, 1.659], [5.474, 5.343, 9.559], [10.146, 4.126, 3.431], [6.844, 5.879, 3.998], [1.615, 0.841, 6.15], [6.535, 2.184, 1.258], [3.136, 0.849, 9.958], [0.256, 3.232, 5.71], [5.433, 9.462, 6.37], [9.181, 9.094, 2.723], [4.03, 9.895, 1.475], [1.722, 7.284, 0.844]]}}, "run_times": ["melt and quench on the learned potential PET-MAD-S 1.6 (with VASP's single points, to correct its pressure), 4 runs (98 to 103 atoms): 2,919 to 6,478 s each on 4 vCPUs (AMD EPYC, Intel Xeon).", "r²SCAN+rVV10 relaxation in VASP, 6 runs (98 to 103 atoms): 214 to 1,431 s each on 16 vCPUs (AMD EPYC, Intel Xeon).", "r²SCAN response to a field in VASP, 4 runs (98 to 103 atoms): 679 to 1,940 s each on 16 vCPUs (AMD EPYC).", "r²SCAN+rVV10 force constants in VASP, 4 runs (98 to 103 atoms): 515 to 835 s each on 16 vCPUs (AMD EPYC, Intel Xeon).", "r²SCAN+rVV10 elastic constants in VASP, 6 runs (98 to 103 atoms): 656 to 1,142 s each on 16 vCPUs (AMD EPYC, Intel Xeon).", "HSE06 levels in VASP, 4 runs (98 to 103 atoms): 139 to 243 s each on 16 vCPUs (AMD EPYC, Intel Xeon).", "r²SCAN optical spectrum in VASP, 4 runs (98 to 103 atoms): 424 to 606 s each on 16 vCPUs (AMD EPYC, Intel Xeon).", "melt and quench on the learned potential PET-MAD-S 1.6, 2 runs (103 atoms): 4,311 to 4,903 s each on 4 vCPUs (Intel Xeon)."]}